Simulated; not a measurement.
{"formula": "Zr2Ni6Ge", "space_group": "P-3m1", "property": "electric field gradients and quadrupole couplings", "method": {"name": "r²SCAN", "program": "our DFT code", "known_error": "In our tests on 74 crystals, 83 quadrupole couplings of various elements lay typically 10% from the measured ones, and within 25% four times in five, though small ones can be far off."}, "notes": ["The gradients are for atoms at rest. Vzz is the tensor's principal value of largest size. A coupling is the size of eQVzz/h, for the isotope's tabulated quadrupole moment Q (Stone, IAEA, INDC(NDS)-0833, 2021).", "The gradient at Ni is less sure than the known error says. In our repeats of gradients over 0.3 × 10²¹ V/m² that passed our other checks, our DFT code's and VASP's sizes differed by over a quarter at 17 of 48 sites of Ni and 12 of 44 of Ir, against 4% of all others."], "caution": "Some of these results are doubtful; see the notes after them.", "values": {"sites": {"Zr": {"Vzz_1e21_V_per_m2": -0.46, "asymmetry": 0.0, "isotope": "91Zr", "quadrupole_coupling_size_MHz": 1.95, "highest_NQR_line_MHz": 0.585}, "Ni": {"Vzz_1e21_V_per_m2": -2.52, "asymmetry": 0.75, "isotope": "61Ni", "quadrupole_coupling_size_MHz": 9.87, "highest_NQR_line_MHz": 5.38}, "Ge": {"Vzz_1e21_V_per_m2": -5.57, "asymmetry": 0.0, "Vzz_axis": "along c", "isotope": "73Ge", "quadrupole_coupling_size_MHz": 26.4, "highest_NQR_line_MHz": 4.4}}}, "structure": {"cell": {"a": 5.047, "c": 5.412}, "sites": [["Zr", "2d", "1/3", "2/3", 0.1632], ["Ni", "6i", 0.1755, 0.8245, 0.6719], ["Ge", "1a", 0, 0, 0]], "relaxed_in": "r²SCAN", "starting_structure": "a calculated one from the Alexandria database"}, "ground_state": {"method": "r²SCAN", "program": "our DFT code", "energy_above_hull_meV_per_atom": 76, "magnetic_order": "none"}, "notes_on_the_results": {"notes": ["By Löwdin's projections, Ge's p orbital along the axis of Vzz holds 1.13 electrons, and the two across it 1.10 each on average. These counts move charge from anions to cations, so they compare only between sites with like neighbours, and to about 0.03 electron. In our tests an imbalance of under 0.2 electron followed the gradient poorly.", "At Zr and Ni, a coarser mesh of k-points may change the gradient by up to a quarter, or by 0.04 × 10²¹ V/m² where it is small."]}, "run_times": {"this_property": ["Our DFT code, r²SCAN single point with electric field gradients, 2 runs (9 atoms): 7 s (1,764 k-points) and 18 s (3,840 k-points) on 16 vCPUs (AMD EPYC).", "Our DFT code, r²SCAN single point (9 atoms, 900 k-points): 32 s on 4 vCPUs (AMD EPYC).", "Together these used 8.8 vCPU-minutes."]}}